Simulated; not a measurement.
{"formula": "Mg2CdZnS4", "space_group": "I-42m", "property": "point defect", "of": {"defect": "Ce on Cd's site"}, "method": {"name": "r²SCAN supercell at one k-point, searched from several starting structures in PBEsol, corrected for its size, and set against HSE06's band edges", "program": "VASP 6.6.1, with our DFT code for the band edges and the permittivity, and pydefect 0.10.1 for the correction", "known_error": "Levels of a 4f shell weren't checked against measurement, but in r²SCAN Eu's lay 1.1 and 2.9 eV nearer the valence band, in two crystals, than an empirical model of spectra puts them; formation energies were 0.5 eV off for Schottky and Frenkel pairs, nearly all in halides, and a like calculation of neutral oxygen vacancies was 0.8 eV off."}, "notes": ["Charges from +2 to 0 were calculated, in a supercell of 48 atoms whose images lie 10.6 Å apart. There, at one mean-value k-point, away from Γ, VASP relaxed ten defect structures with PBEsol, and then, with r²SCAN, the best at each charge that the defect held. A relaxation stops, often at its first step in the second functional, once it is predicted to gain under 4 meV more in the first or 8 meV in the second, and that gain is counted. One that runs out of steps may have up to 50 meV left. The size correction (after Kumagai and Oba) uses a static permittivity of 7.4 to 7.5 by axis.", "The remaining notes are on the crystal's structure and ground state.", "The gap in r²SCAN is typically 20 to 30% too narrow, by our tests."], "caution": "Some of these results are doubtful; see the notes after them.", "structure": {"cell": {"a": 5.669, "c": 11.184}, "sites": [["Mg", "4d", 0, 0.5, 0.25], ["Cd", "2a", 0, 0, 0], ["Zn", "2b", 0, 0, 0.5], ["S", "8i", 0.2348, 0.2348, 0.3748]], "relaxed_in": "r²SCAN", "starting_structure": "a calculated one from the Alexandria database"}, "values": {"host_band_gap_eV": 3.46, "stable_charges": [2, 1, 0], "further_charges_may_be_stable": true, "transition_levels": [{"charges": "+2/+1", "above_valence_band_eV": 0.19, "below_conduction_band_eV": 3.27}, {"charges": "+1/0", "above_valence_band_eV": 3.33, "below_conduction_band_eV": 0.13}], "formation_energy_with_fermi_level_at_valence_band_top_eV": {"+2": -0.89, "+1": -0.7, "0": 2.63}, "formation_energy_with_fermi_level_in_mid_gap_eV": 1.03, "growth_for_these_energies": {"favours_the_defect": "most", "chemical_potentials_from_elements_at_0_K_eV": {"Ce": -3.63, "Cd": 0.0}, "in_equilibrium_with": ["the phases into which the crystal would decompose, in its place", "elemental Cd", "solid CdS from the Materials Project", "solid Ce₂S₃ from the Materials Project"]}, "unpaired_electrons": {"+2": 0, "+1": 1, "0": 2}, "capture_of_a_carrier": {"charge_before": 2, "captures": "electron", "zero_phonon_line_eV": 3.27, "relaxation_energy_eV": 0.31, "mean_phonon_energy_meV": 38, "huang_rhys_factor": 8.1, "classical_barrier_to_nonradiative_capture_eV": 7.05, "emission_peak_if_radiative_eV": 2.96, "emission_width_at_300_K_eV": 0.32}}, "ground_state": {"method": "r²SCAN", "program": "our DFT code", "energy_above_hull_meV_per_atom": 22, "magnetic_order": "none"}, "notes_on_the_results": {"notes": ["Aligned by the mean electrostatic potential, HSE06's valence-band top lies 0.44 eV below r²SCAN's, and its conduction-band bottom 0.12 eV above r²SCAN's, whose gap is 2.90 eV with the supercell's settings. Unless it is said below, a deep level stays put while those edges move, so its depth changes by that edge's shift.", "At a charge of +2, it has 4 S at 2.64 Å, where Cd had 4 S at 2.55 Å. At a charge of +1, with one unpaired electron and 96% of the atoms' spin on one Ce, it has 4 S at 2.70 to 2.74 Å, where Cd had 4 S at 2.55 Å. At a charge of 0, with two unpaired electrons and 87% of the atoms' spin on one Ce, it has 4 S at 2.77 to 2.81 Å, where Cd had 4 S at 2.55 Å.", "These energies put the crystal 22 meV per atom above its competing phases of other formulas, which is within the functional's error, so it is taken as level with them, which narrows the chemical potentials' range or fixes them.", "At a charge of +2 the defect can capture an electron from the conduction-band bottom, which frees 3.27 eV. The atoms then move, by 1.5 amu^½ Å in mass-weighted distance, and give 0.31 eV to phonons, so the emission peaks at 2.96 eV. Of that relaxation, 0.14 eV is the correction for the cell's size, mostly for the ions' polarisation beyond it. The motion and its forces are only those within the cell. By the forces that set off that motion, the phonons' mean energy is 38 meV, and so the Huang–Rhys factor is 8.1. That makes the band 0.26 eV wide at half its height in the cold, and 0.32 eV at 300 K. The two states' parabolas cross 7.0 eV up, which is the classical barrier to capture without light. Any error in HSE06's gap passes into these energies. Stiff modes rule the phonons' mean energy, so the Huang–Rhys factor is a lower bound. This isn't the light of a transition within Ce's own d or f shells, which wasn't calculated. In our tests in GaN, this method's emission peaks were 0.15 to 0.9 eV too low.", "At a charge of +2 at least one starting structure didn't settle, or rearranged the whole cell, and is left out. Where Ce has a partly filled d or f shell, its levels are less sure, since r²SCAN misplaces such a shell. Spin–orbit coupling is left out, though it is strong in the f shell of Ce. No run was made at a negative charge, since the search stops where PBEsol shows no level of the defect's own for more electrons, so such a state isn't ruled out. That near the valence-band top, and at so high a charge, (+2/+1) may not lie in the gap at all, given the error of the correction for the cell's size.", "With the Fermi level less than 0.70 eV above the valence-band top its energy is below zero, so it would form until it had pushed the Fermi level back.", "The level (+2/+1) lies inside r²SCAN's own valence band, and would leave the gap if it moved with that edge to HSE06's. Each charge's spin was chosen at a k-point that splits degenerate levels, and in PBEsol unless another came close there, so a higher one may be the true one. Only the nearest neighbours are listed, so longer bonds may be left out. HSE06 often makes so wide a gap too narrow, by a few tenths of an eV or, in the widest, by over 2 eV, so levels may lie further from one edge or both than is given, and one just inside the true gap may be missed. The edges' error also passes into the formation energies of charged states, and of those with a shallow or localised carrier."]}, "run_times": {"this_property": ["Our DFT code, r²SCAN single point (8 atoms, 75 k-points): 8 s on 4 vCPUs (AMD EPYC).", "Our DFT code, HSE06 single point (8 atoms, 75 k-points): 28 s on 16 vCPUs (AMD EPYC).", "Our DFT code, r²SCAN single point with band energies (8 atoms, 5×5×5 k-mesh, bands at 4 k-points): 10 s on 4 vCPUs (AMD EPYC).", "Our DFT code, r²SCAN DFPT Γ-point phonons, permittivity and Born charges with their ground state (8 atoms, 75 k-points, further k-points of its own for the field's response): 15 s on 16 vCPUs (AMD EPYC).", "pydefect, finite-size charge corrections, 8 runs: 2 to 3 s each on 4 vCPUs, summing to 21 s.", "Its runs, timed or not, include those on the perfect crystal, and any on an element, but not those behind its hull of competing phases."]}}